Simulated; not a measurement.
{"material": "amorphous SiO₂/largely crystalline HfO₂ with an oxide layer of U, at 10.9×10¹⁴ cations/cm²", "family": "thinner and thicker dipole layers between amorphous silica and largely crystalline hafnia", "design": {"dopant": "U", "codopant": null, "share": 50, "cations": 12}, "added_cations_1e14_per_cm2": {"U": 10.88}, "method": "Learned potentials made this structure. NEP89 quenched the two films, and PET-MAD relaxed them, and then, with every mass set to 25 u, melted the middle of the stack at 5000 K, held it at 3200 K for 4.5 ps, cooled it to 1400 K in 9 ps and then to 100 K, and relaxed it. r²SCAN at 500 eV (PAW, Γ point, dipole correction) then relaxed it for up to 12 steps, towards 0.12 eV/Å. Atoms tagged 0 stayed where the potentials put them, and those tagged 2 moved as one body. The undoped stacks' and crystalline oxides' values were calculated beforehand in the DFT code, with the same PAW files. A threshold shift is the vacuum step of a blank, which is the same stack with a layer of HfO₂, less this stack's. The blank's layer has as many cations as this one. What HSE06 adds to the blank is taken from a blank with eight. No cell was tested for whether bonds still join the silica to the hafnia.", "check_against_measurements": "At this dose the method failed its check. With La, Al and Y, mean shifts from the blank were 0.37 V off, where predicting no shift gives 0.29, though the three came out in the measured order. From the stack with no layer, which wasn't the check's zero, they were 0.20 V off. The measured values were interpolated or scaled from other doses, and the other elements and quantities are unchecked at this one. No measured shift was compared for U.", "limits": "There is no silicon channel, gate metal or fixed charge, and the layer was put at the interface by hand. The potentials have no explicit long-range electrostatics. PET-MAD's energies favour large dipoles more than r²SCAN's do, so it probably exaggerates differences between layers. The slab's free faces can set its gap. The melt's height is fixed by an assumed volume for each oxide, which the added thickness mostly repeats.", "note": "This is one small glass. Its step scatters from glass to glass by 0.6 to 1.2 V, depending on the layer, so only the mean of many is a prediction. A state's shares are as the DFT code divides it among the atoms, and another division would give other shares.", "zero_of_the_shifts": "The blank only adds HfO₂ to HfO₂, which should shift nothing, yet its vacuum step lies 0.41 ± 0.05 V from that of the stack with no layer, for an unknown cause. So the zero of these shifts is unsure by about that much, and those from the blank were mostly more negative than the measured ones. This layer's mean shift is negative from the blank and positive from the stack with no layer, so the calculation doesn't show which way it moves a threshold.", "threshold_shift_of_all_cells_V": {"mean": -0.301, "standard_error": 0.068, "cells": 117, "mean_from_the_stack_with_no_layer": 0.096}, "r2SCAN": {"vacuum_step_hafnia_less_silica_eV": -1.615, "slab_gap_eV": 1.665, "highest_filled_state_shares": {"O": 0.82, "Si": 0.02, "Hf": 0.0, "U": 0.16}, "lowest_empty_state_shares": {"O": 0.09, "Si": 0.0, "Hf": 0.0, "U": 0.91}, "threshold_shift_V": -0.224, "largest_force_left_eV_per_angstrom": 0.063, "dopants": {"U": {"effective_coordination_number": 4.16, "oxygen_bond_angstrom": 1.988, "share_of_its_oxygens_on_Si": 0.3, "share_of_its_oxygens_on_Hf": 0.2}}, "Si_O_Si_bridges": 41, "oxygens_on_one_Si": 14, "O_O_bonds": 0}, "structure_from_the_learned_potentials": {"cell_angstrom": [10.5, 10.5, 33.0], "elements": "O O O O O Si Si O O O O O O O Si O O Si O O O Si Si Si Si O O Si O O O Si O Si O O O O O O O Si O O O Si O Si O O Si Si O O Si O Si O O Si Si O O O Si O Si O O Si O Si O O O O Hf Hf O Hf Hf O O O O O O O O Hf O O Hf Hf O Hf O Hf Hf O O O Hf O Hf Hf O Hf O Hf O O O O Hf O Hf Hf O Hf O Hf O Hf O O O O O O O O O O O O O O O Hf Hf Hf O O O O O O O O U O O O O O O U O U O O O U O O O O O O O O U O U O O O O O O U U O O O O U U U U O", "tags": "000100001100000111100001011101001111100100100110101111101101001110011110211212212211111222212122211111211222112122121222111211122212112221212112111111111111111111111111111111111111111111111111", "positions_angstrom": [[8.595, 2.858, 5.408], [7.49, 2.323, 7.718], [4.572, 2.184, 8.003], [7.307, 8.124, 10.45], [8.938, 7.068, 8.66], [7.246, 3.088, 6.309], [4.482, 1.883, 6.414], [7.182, 4.684, 6.592], [3.606, 9.6, 13.778], [1.111, 4.14, 17.584], [0.291, 10.341, 8.073], [3.583, 8.041, 5.956], [9.866, 8.601, 6.367], [5.073, 6.066, 6.52], [10.054, 2.414, 6.01], [10.092, 4.098, 11.658], [2.172, 4.45, 12.08], [4.354, 1.81, 9.571], [3.828, 0.353, 9.908], [5.875, 2.416, 5.73], [7.478, 7.368, 6.558], [3.532, 6.531, 6.56], [8.811, 2.454, 8.64], [5.982, 8.551, 11.291], [6.568, 6.095, 7.095], [8.684, 3.762, 9.517], [2.16, 8.769, 10.482], [2.65, 1.334, 15.826], [2.935, 6.519, 8.081], [3.587, 5.193, 10.034], [10.207, 0.818, 5.672], [3.209, 9.513, 6.544], [5.654, 4.391, 15.088], [0.014, 7.605, 13.378], [1.857, 0.371, 11.897], [4.17, 1.38, 12.627], [8.941, 1.138, 9.554], [2.65, 5.409, 5.747], [6.499, 6.269, 8.716], [5.823, 1.927, 10.322], [4.184, 0.282, 6.168], [2.167, 3.931, 6.288], [1.03, 5.519, 9.927], [8.343, 9.506, 8.185], [10.048, 2.59, 7.62], [7.71, 6.756, 9.709], [2.142, 1.238, 14.307], [9.527, 10.202, 9.082], [6.644, 1.727, 14.001], [0.786, 3.398, 5.584], [3.546, 4.118, 11.254], [2.948, 0.444, 13.124], [10.188, 9.636, 10.444], [4.749, 8.472, 10.219], [0.811, 5.133, 11.512], [2.064, 4.099, 7.922], [3.479, 9.303, 9.707], [3.348, 7.844, 16.133], [1.741, 9.798, 5.948], [8.594, 4.198, 11.069], [8.673, 8.107, 7.391], [3.147, 9.31, 8.146], [0.556, 8.943, 12.727], [6.225, 9.989, 11.956], [1.046, 9.578, 11.345], [3.262, 2.797, 5.883], [2.335, 5.307, 8.993], [5.693, 7.247, 12.304], [2.055, 4.424, 21.848], [8.002, 7.048, 14.869], [6.401, 7.486, 14.927], [0.245, 10.005, 6.483], [3.769, 2.698, 27.525], [9.952, 4.439, 21.895], [6.272, 4.448, 18.047], [1.328, 2.698, 27.586], [8.678, 0.983, 23.472], [2.477, 4.447, 27.16], [8.977, 7.947, 25.571], [0.769, 9.663, 22.097], [10.389, 6.196, 26.061], [9.018, 9.702, 27.521], [4.814, 6.229, 23.934], [8.547, 6.542, 19.441], [2.537, 0.536, 19.169], [4.832, 9.738, 23.932], [7.266, 7.941, 21.841], [9.017, 2.702, 27.524], [6.576, 2.699, 27.578], [2.476, 0.947, 27.159], [6.257, 0.95, 25.76], [4.798, 7.982, 21.961], [7.723, 4.449, 27.153], [3.411, 4.454, 23.47], [1.328, 9.696, 27.584], [10.39, 2.699, 26.055], [8.98, 0.955, 25.568], [0.815, 2.626, 22.209], [3.384, 0.884, 23.4], [1.065, 2.862, 20.0], [2.303, 6.184, 23.612], [2.323, 2.684, 23.639], [2.476, 7.946, 27.161], [3.336, 5.871, 19.476], [0.812, 6.273, 22.12], [5.139, 6.2, 26.051], [6.253, 4.45, 25.762], [7.724, 7.948, 27.153], [9.1, 2.667, 15.381], [6.145, 2.815, 22.282], [3.729, 0.95, 25.574], [1.934, 0.922, 21.892], [6.577, 6.2, 27.577], [3.77, 9.702, 27.531], [8.703, 7.935, 23.446], [3.728, 7.953, 25.574], [3.381, 7.956, 23.415], [7.726, 0.95, 27.151], [1.005, 0.948, 25.77], [10.392, 9.697, 26.055], [10.116, 6.182, 23.893], [8.727, 4.511, 23.483], [4.856, 2.598, 23.846], [5.139, 2.699, 26.052], [7.543, 6.21, 23.689], [9.716, 1.559, 18.107], [10.126, 2.731, 23.914], [1.003, 4.45, 25.774], [1.33, 6.197, 27.592], [3.772, 6.2, 27.528], [10.106, 9.684, 23.853], [6.578, 9.7, 27.579], [5.679, 1.644, 17.681], [9.988, 7.877, 21.933], [8.974, 4.455, 25.569], [3.726, 4.453, 25.571], [9.018, 6.198, 27.533], [8.524, 2.904, 20.037], [1.005, 7.943, 25.772], [6.138, 9.682, 22.343], [5.138, 9.7, 26.056], [6.024, 6.242, 22.273], [0.345, 9.533, 17.336], [6.255, 7.95, 25.762], [8.365, 8.91, 18.426], [1.987, 7.958, 21.859], [4.867, 4.107, 12.184], [0.935, 7.336, 14.705], [7.329, 4.552, 21.791], [7.637, 3.282, 11.951], [10.292, 3.346, 16.502], [9.96, 1.011, 21.951], [7.727, 5.64, 14.032], [7.608, 9.654, 23.745], [8.726, 7.064, 16.302], [3.694, 2.614, 15.936], [7.609, 2.832, 23.715], [0.761, 0.724, 18.74], [4.586, 0.643, 21.728], [5.011, 3.556, 17.077], [4.614, 9.755, 18.719], [3.746, 6.091, 14.074], [3.406, 0.044, 16.369], [8.568, 4.662, 19.79], [6.083, 10.165, 15.45], [8.065, 5.732, 10.907], [0.326, 9.643, 20.011], [0.632, 5.754, 20.072], [6.525, 9.849, 20.245], [5.767, 2.456, 20.24], [3.671, 3.071, 18.777], [4.811, 4.486, 22.039], [4.734, 9.044, 15.627], [3.499, 5.202, 16.762], [5.667, 5.696, 13.648], [5.871, 7.831, 17.565], [7.099, 1.006, 22.173], [6.014, 6.291, 20.132], [0.348, 6.427, 12.34], [0.85, 6.822, 17.466], [9.052, 4.461, 17.824], [2.178, 6.076, 15.652], [4.957, 0.922, 19.475], [1.36, 1.681, 16.727], [2.291, 9.682, 23.653], [0.935, 4.631, 15.07], [3.344, 2.769, 10.368], [6.2, 1.72, 12.278], [2.224, 4.462, 19.571], [9.897, 7.924, 17.985], [6.367, 8.031, 19.362], [8.981, 7.842, 13.819]]}, "structure_after_r2SCAN": {"cell_angstrom": [10.5, 10.5, 33.0], "elements": "O O O O O Si Si O O O O O O O Si O O Si O O O Si Si Si Si O O Si O O O Si O Si O O O O O O O Si O O O Si O Si O O Si Si O O Si O Si O O Si Si O O O Si O Si O O Si O Si O O O O Hf Hf O Hf Hf O O O O O O O O Hf O O Hf Hf O Hf O Hf Hf O O O Hf O Hf Hf O Hf O Hf O O O O Hf O Hf Hf O Hf O Hf O Hf O O O O O O O O O O O O O O O Hf Hf Hf O O O O O O O O U O O O O O O U O U O O O U O O O O O O O O U O U O O O O O O U U O O O O U U U U O", "tags": "000100001100000111100001011101001111100100100110101111101101001110011110211212212211111222212122211111211222112122121222111211122212112221212112111111111111111111111111111111111111111111111111", "positions_angstrom": [[8.595, 2.858, 5.408], [7.49, 2.323, 7.718], [4.572, 2.184, 8.003], [7.283, 8.111, 10.48], [8.938, 7.068, 8.66], [7.246, 3.088, 6.309], [4.482, 1.883, 6.414], [7.182, 4.684, 6.592], [3.446, 9.725, 13.861], [0.699, 4.498, 17.325], [0.291, 10.341, 8.073], [3.583, 8.041, 5.956], [9.866, 8.601, 6.367], [5.073, 6.066, 6.52], [10.054, 2.414, 6.01], [10.06, 4.11, 11.682], [2.144, 4.477, 12.086], [4.348, 1.824, 9.568], [3.747, 0.396, 9.91], [5.875, 2.416, 5.73], [7.478, 7.368, 6.558], [3.532, 6.531, 6.56], [8.811, 2.454, 8.64], [5.951, 8.546, 11.304], [6.568, 6.095, 7.095], [8.671, 3.751, 9.534], [2.148, 8.78, 10.501], [2.333, 1.577, 15.738], [2.935, 6.519, 8.081], [3.577, 5.23, 10.054], [10.207, 0.818, 5.672], [3.209, 9.513, 6.544], [5.452, 4.542, 15.316], [-0.096, 7.632, 13.339], [1.789, 0.399, 11.864], [4.092, 1.448, 12.67], [8.954, 1.139, 9.556], [2.65, 5.409, 5.747], [6.499, 6.269, 8.716], [5.822, 1.887, 10.315], [4.184, 0.282, 6.168], [2.167, 3.931, 6.288], [1.021, 5.518, 9.93], [8.343, 9.506, 8.185], [10.048, 2.59, 7.62], [7.705, 6.756, 9.711], [1.923, 1.379, 14.204], [9.527, 10.202, 9.082], [6.483, 1.784, 14.02], [0.786, 3.398, 5.584], [3.534, 4.17, 11.281], [2.822, 0.549, 13.122], [10.156, 9.604, 10.438], [4.738, 8.53, 10.221], [0.778, 5.145, 11.512], [2.064, 4.099, 7.922], [3.452, 9.334, 9.706], [2.994, 8.015, 16.196], [1.741, 9.798, 5.948], [8.562, 4.186, 11.079], [8.673, 8.107, 7.391], [3.147, 9.31, 8.146], [0.488, 8.967, 12.721], [6.184, 9.978, 12.002], [1.01, 9.581, 11.335], [3.262, 2.797, 5.883], [2.335, 5.307, 8.993], [5.607, 7.254, 12.312], [1.206, 4.45, 21.664], [7.87, 7.146, 14.889], [6.287, 7.622, 14.882], [0.245, 10.005, 6.483], [2.884, 2.723, 27.323], [9.127, 4.446, 21.655], [5.942, 4.431, 18.248], [0.442, 2.722, 27.384], [7.825, 0.996, 23.286], [1.592, 4.471, 26.958], [8.092, 7.971, 25.369], [-0.047, 9.702, 21.919], [9.503, 6.221, 25.859], [8.132, 9.726, 27.32], [3.951, 6.219, 23.717], [7.794, 6.441, 19.322], [2.021, 0.481, 18.998], [3.952, 9.792, 23.738], [6.457, 7.981, 21.491], [8.132, 2.726, 27.322], [5.69, 2.724, 27.376], [1.59, 0.971, 26.957], [5.371, 0.974, 25.558], [3.983, 8.004, 21.847], [6.838, 4.473, 26.951], [2.567, 4.474, 23.28], [0.442, 9.72, 27.382], [9.505, 2.723, 25.853], [8.094, 0.98, 25.366], [-0.038, 2.644, 22.018], [2.543, 0.908, 23.177], [0.366, 2.911, 19.743], [1.441, 6.2, 23.432], [1.451, 2.702, 23.434], [1.591, 7.97, 26.959], [2.56, 5.974, 19.581], [-0.014, 6.322, 21.933], [4.253, 6.224, 25.849], [5.367, 4.474, 25.56], [6.838, 7.972, 26.951], [9.011, 2.693, 14.986], [5.316, 2.864, 22.095], [2.844, 0.974, 25.372], [1.093, 0.962, 21.653], [5.691, 6.224, 27.375], [2.884, 9.726, 27.329], [7.873, 7.963, 23.238], [2.842, 7.977, 25.372], [2.531, 7.977, 23.247], [6.841, 0.974, 26.949], [0.12, 0.972, 25.568], [9.506, 9.721, 25.853], [9.248, 6.212, 23.671], [7.877, 4.552, 23.26], [3.977, 2.625, 23.621], [4.254, 2.723, 25.85], [6.678, 6.26, 23.4], [9.258, 1.64, 17.787], [9.259, 2.759, 23.692], [0.118, 4.474, 25.572], [0.444, 6.221, 27.39], [2.887, 6.224, 27.326], [9.241, 9.705, 23.655], [5.692, 9.724, 27.377], [5.17, 1.756, 17.601], [9.161, 7.93, 21.709], [8.089, 4.479, 25.367], [2.84, 4.477, 25.369], [8.132, 6.223, 27.331], [7.829, 2.79, 19.817], [0.119, 7.968, 25.57], [5.267, 9.706, 22.149], [4.253, 9.724, 25.854], [5.142, 6.255, 22.012], [-0.186, 9.622, 17.246], [5.369, 7.974, 25.56], [7.935, 8.876, 18.49], [1.165, 7.98, 21.684], [4.819, 4.211, 12.275], [0.765, 7.422, 14.724], [6.503, 4.56, 21.52], [7.603, 3.256, 11.959], [9.929, 3.544, 16.227], [9.115, 1.006, 21.754], [7.569, 5.664, 14.194], [6.742, 9.623, 23.53], [8.596, 7.17, 16.33], [3.27, 2.932, 15.809], [6.756, 2.906, 23.529], [0.229, 0.793, 18.506], [3.715, 0.566, 21.471], [4.59, 3.691, 17.13], [4.275, 9.61, 18.297], [3.618, 6.245, 14.214], [3.125, 0.335, 16.334], [7.839, 4.547, 19.585], [5.821, 10.26, 15.673], [8.048, 5.724, 10.912], [-0.247, 9.604, 19.756], [-0.121, 5.879, 19.849], [5.795, 10.023, 20.119], [5.016, 2.37, 20.108], [3.103, 3.203, 18.596], [3.956, 4.507, 21.811], [4.427, 9.194, 15.765], [3.249, 5.459, 16.954], [5.514, 5.796, 13.758], [5.676, 7.693, 17.427], [6.207, 1.044, 22.106], [5.111, 6.462, 19.903], [0.299, 6.451, 12.332], [0.654, 7.121, 17.51], [8.634, 4.335, 17.631], [1.932, 6.174, 15.722], [4.282, 0.824, 19.242], [0.991, 1.881, 16.61], [1.422, 9.723, 23.446], [0.782, 4.796, 14.877], [3.396, 2.814, 10.401], [6.137, 1.706, 12.284], [1.525, 4.53, 19.455], [9.587, 7.956, 18.135], [5.994, 8.05, 19.232], [8.864, 7.831, 13.78]]}, "run_times": ["melt and quench of 2 cells with the learned potential PET-MAD, 64 runs (192 atoms): 3,184 to 7,906 s each on 4 vCPUs (AMD EPYC, Intel Xeon).", "r²SCAN relaxation, 128 runs (192 atoms): 1,016 to 10,690 s each on 16 vCPUs (AMD EPYC, Intel Xeon).", "HSE06 single point, 4 runs (192 atoms): 844 to 1,442 s each on 16 vCPUs (AMD EPYC)."]}